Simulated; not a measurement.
{"formula": "FeGa", "space_group": "R-3m", "property": "Bader charges", "method": {"name": "r²SCAN, with Bader's analysis of the density", "program": "our DFT code", "known_error": "In our tests on over 100 crystals, our DFT code's and VASP's mean charges of an element differed by 0.01 e in the median, and by about 0.3 e at most, in perchlorates, where our DFT code's match a calculation with all the electrons."}, "notes": ["Sites are numbered by element in the order of the structure's list, and are given only where an element's atoms differ by 0.05 e or more.", "A Bader charge is not an oxidation state: in a salt it's usually smaller, and in an alloy it also counts how the atoms share the space.", "Our own script averages the atoms' charges, and gives any maximum of the density on a bond between two like atoms of a non-metal or metalloid to those atoms.", "Electrons between the atoms, as in an electride, count as an atom's unless the density has a maximum there.", "The remaining notes are on the crystal's structure and ground state.", "r²SCAN puts the magnetic metals Cr, Fe and Co too low in energy beside many of their compounds, so one that has been made can seem unstable, most of all where that element is among its competing phases.", "r²SCAN can give a metal moments that are too large, or that the real one lacks, and can choose the wrong order."], "structure": {"cell": {"a": 12.464, "c": 7.7}, "sites": [["Fe", "3a", 0, 0, 0], ["Fe", "18h", 0.0731, 0.9269, 0.251], ["Fe", "18h", 0.1153, 0.8847, 0.5819], ["Ga", "3b", 0, 0, 0.5], ["Ga", "18f", 0.3873, 0, 0], ["Ga", "18h", 0.1163, 0.8837, 0.9256]], "relaxed_in": "r²SCAN", "starting_structure": "a measured one from the Crystallography Open Database"}, "values": {"mean_charges_e": {"Fe": 0.04, "Ga": -0.04}, "charges_of_unlike_sites_e": {"Fe1": -0.06, "Fe2": 0.06, "Fe3": 0.03, "Ga1": -0.09, "Ga2": -0.05, "Ga3": -0.02}, "mean_basin_volumes_Å3": {"Fe": 12.0, "Ga": 14.6}}, "ground_state": {"method": "r²SCAN", "program": "our DFT code", "energy_above_hull_meV_per_atom": 11, "magnetic_order": "ferromagnetic"}, "run_times": {"this_property": ["Our DFT code, r²SCAN single point with Bader charges (26 atoms, 256 k-points, spin-polarised): 96 s on 16 vCPUs (AMD EPYC)."]}}